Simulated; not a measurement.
{"formula": "BaV3(BO3)4", "space_group": "P1", "property": "electronic permittivity and Born charges", "method": {"name": "HSE06 perturbation theory, with the ions held, on the structure from r²SCAN+U (U = 1 eV on V), in its magnetic order", "program": "dft", "known_error": "In our tests of HSE06 on 15 magnetic insulators, beside four in which it gave no value or didn't finish, the electronic permittivity was typically 6% from the measured one, and no crystal's mean error was much over 10%, except in two compounds of Eu, whose values were 20 and 51% too high."}, "notes": ["The indices and the reflectance, at normal incidence, hold well below the gap and above the vibrations, and the polarisability is by Clausius and Mossotti's relation. A single permittivity is a mean over directions, and the single index and the reflectance follow from the mean electronic permittivity. The principal indices are listed lowest first, and the birefringence is their spread.", "Tensors have x along a and y in the plane of a and b, and a Born tensor is that of the atom at its site's listed position, with a row for each direction of the field. An element's sites are numbered in the structure's order.", "The structure's stability wasn't tested in HSE06.", "The remaining notes are on the crystal's structure and ground state.", "In our tests on oxides, the gap in r²SCAN with a U missed measured ones by 0.5 eV on average, and was about as often too wide as too narrow.", "r²SCAN+U can choose the wrong magnetic order, or give one to a crystal that really has none.", "With a U, an order of the d orbitals can distort a crystal far more than it really does."], "caution": "Some of these results are doubtful; see the notes after them.", "values": {"electronic_permittivity": 4.21, "refractive_index": 2.05, "principal_refractive_indices": [1.984, 2.051, 2.115], "birefringence": 0.131, "reflectance_below_the_gap": 0.119, "electronic_polarisability_Å3_per_formula_unit": 25.9, "electronic_permittivity_tensor": [[4.42, -0.16, -0.02], [-0.16, 3.99, 0], [-0.02, 0, 4.21]], "born_charges_e": [{"site": "Ba", "mean": 2.88, "tensor": [[2.91, 0.04, 0.07], [-0.04, 2.8, 0.1], [0.08, 0, 2.92]]}, {"site": "V1", "mean": 3.79, "tensor": [[4.23, 0.39, 0.14], [0.29, 2.88, 0.23], [0.09, 0.14, 4.26]]}, {"site": "V2", "mean": 5.33, "tensor": [[6.15, -0.03, 0.16], [-0.07, 4.98, 0.23], [0.07, 0.25, 4.85]]}, {"site": "V3", "mean": 3.81, "tensor": [[3.9, 0.21, 0.48], [0.12, 4.15, 0.34], [0.59, 0.23, 3.37]]}, {"site": "B1", "mean": 2.77, "tensor": [[4.48, -0.56, -0.66], [-0.07, 1.87, -0.79], [-0.23, -0.86, 1.97]]}, {"site": "B2", "mean": 2.78, "tensor": [[2.09, -0.66, -0.66], [-1.09, 3.49, -0.69], [-1.44, -0.4, 2.76]]}, {"site": "B3", "mean": 2.66, "tensor": [[3.12, -0.29, -1.15], [-0.5, 2.43, -1.03], [-0.97, -1.55, 2.42]]}, {"site": "B4", "mean": 2.49, "tensor": [[3.38, -0.13, -0.95], [-0.19, 3.12, -1.09], [-0.3, -0.36, 0.97]]}, {"site": "O1", "mean": -2.01, "tensor": [[-1.56, 0.36, 0.06], [0.18, -1.84, 0.18], [0.12, 0.63, -2.64]]}, {"site": "O2", "mean": -2.23, "tensor": [[-3.07, 0.43, -0.09], [0.34, -2.41, -0.08], [-0.31, -0.16, -1.2]]}, {"site": "O3", "mean": -2.44, "tensor": [[-4.98, 0.03, -0.17], [-0.01, -1.41, 0.09], [-0.12, 0.18, -0.92]]}, {"site": "O4", "mean": -1.98, "tensor": [[-2.66, 0.42, -0.01], [0.42, -2.31, -0.05], [-0.07, 0.06, -0.97]]}, {"site": "O5", "mean": -2.26, "tensor": [[-1.92, -0.06, 0.48], [0.17, -1.34, 0.28], [0.8, 0.28, -3.52]]}, {"site": "O6", "mean": -2.27, "tensor": [[-1.3, 0.23, 0.15], [0.2, -3.22, 0.59], [0.2, 0.56, -2.3]]}, {"site": "O7", "mean": -2.0, "tensor": [[-1.02, -0.08, 0.62], [0.08, -2.02, 0.57], [0.38, 0.96, -2.96]]}, {"site": "O8", "mean": -2.31, "tensor": [[-1.84, 0.63, 0.1], [0.7, -3.97, -0.35], [0.31, -0.67, -1.14]]}, {"site": "O9", "mean": -2.31, "tensor": [[-3.04, -0.3, 0.48], [-0.23, -1.05, 0.35], [0.32, 0.4, -2.84]]}, {"site": "O10", "mean": -2.18, "tensor": [[-3.61, -0.46, 0.15], [-0.31, -1.33, 0.41], [0.17, -0.01, -1.6]]}, {"site": "O11", "mean": -2.33, "tensor": [[-3.81, -0.29, 0.44], [-0.2, -1.26, 0.39], [0.25, 0.25, -1.93]]}, {"site": "O12", "mean": -2.17, "tensor": [[-1.43, 0.12, 0.34], [0.2, -3.56, 0.32], [0.06, 0.08, -1.52]]}]}, "structure": {"cell": {"a": 6.088, "b": 6.166, "c": 6.182, "alpha": 103.59, "beta": 103.27, "gamma": 102.89}, "sites": [["Ba", "1a", 0, 0, 0], ["V", "1a", 0.4389, 0.9916, 0.5547], ["V", "1a", 0.5517, 0.4365, 0.9904], ["V", "1a", 0.993, 0.5435, 0.441], ["B", "1a", 0.0569, 0.4976, 0.9378], ["B", "1a", 0.4976, 0.9328, 0.0586], ["B", "1a", 0.502, 0.4975, 0.5034], ["B", "1a", 0.9381, 0.0529, 0.4995], ["O", "1a", 0.0242, 0.6023, 0.7735], ["O", "1a", 0.0844, 0.9072, 0.4943], ["O", "1a", 0.245, 0.4036, 0.981], ["O", "1a", 0.3507, 0.631, 0.4954], ["O", "1a", 0.3988, 0.9736, 0.2324], ["O", "1a", 0.4966, 0.0788, 0.9132], ["O", "1a", 0.5077, 0.3578, 0.6549], ["O", "1a", 0.6003, 0.7582, 0.0157], ["O", "1a", 0.6462, 0.4931, 0.3574], ["O", "1a", 0.7666, 0.0142, 0.6031], ["O", "1a", 0.9029, 0.4786, 0.0734], ["O", "1a", 0.9744, 0.2255, 0.3981]], "relaxed_in": "r²SCAN+U (U = 1 eV on V)", "starting_structure": "a calculated one from the Alexandria database"}, "ground_state": {"method": "r²SCAN+U", "program": "dft", "energy_above_hull_meV_per_atom": 73, "magnetic_order": "ferromagnetic"}, "notes_on_the_results": {"notes": ["Where the gap without exact exchange is narrow or closed, as it is here, HSE06's electronic permittivity can be far off.", "The remaining notes are on the crystal's structure and ground state.", "The crystal's relaxation began in space group R32 with 20 atoms in the primitive cell, and didn't keep that symmetry."]}, "run_times": {"this_property": ["HSE06 single point (20 atoms, 48 k-points, spin-polarised): 13 min on 16 vCPUs (Intel Xeon).", "HSE06 DFPT permittivity and Born charges with their ground state (20 atoms, 48 k-points, spin-polarised): 4.0 h on 32 vCPUs (Intel Xeon).", "Together these used 132 vCPU-hours."]}}